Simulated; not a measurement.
{"formula": "Cs3AlO3", "space_group": "P2_1/c", "property": "electric field gradients and quadrupole couplings", "method": {"name": "r²SCAN", "program": "our DFT code", "known_error": "In our tests on 74 crystals, 83 quadrupole couplings of various elements lay typically 10% from the measured ones, and within 25% four times in five, though small ones can be far off."}, "notes": ["The gradients are for atoms at rest. Vzz is the tensor's principal value of largest size. A coupling is the size of eQVzz/h, for the isotope's tabulated quadrupole moment Q (Stone, IAEA, INDC(NDS)-0833, 2021). A site's number counts its element's sites in the structure's order.", "The remaining notes are on the crystal's structure and ground state.", "The gap in r²SCAN is typically 20 to 30% too narrow, by our tests."], "caution": "Some of these results are doubtful; see the notes after them.", "values": {"sites": {"Cs1": {"Vzz_1e21_V_per_m2": -17.5, "asymmetry": 0.37, "isotope": "133Cs", "quadrupole_coupling_size_MHz": 1.45, "highest_NQR_line_MHz": 0.307}, "Cs2": {"Vzz_1e21_V_per_m2": 17.5, "asymmetry": 0.81, "isotope": "133Cs", "quadrupole_coupling_size_MHz": 1.45, "highest_NQR_line_MHz": 0.289}, "Cs3": {"Vzz_1e21_V_per_m2": 13.2, "asymmetry": 0.92, "isotope": "133Cs", "quadrupole_coupling_size_MHz": 1.09, "highest_NQR_line_MHz": 0.213}, "Al": {"Vzz_1e21_V_per_m2": 2.96, "asymmetry": 0.32, "Vzz_axis": "at 89° to its shortest bond (to O)", "isotope": "27Al", "quadrupole_coupling_size_MHz": 10.5, "highest_NQR_line_MHz": 3.08}, "O1": {"Vzz_1e21_V_per_m2": -1.77, "asymmetry": 0.96, "isotope": "17O", "quadrupole_coupling_size_MHz": 1.09, "highest_NQR_line_MHz": 0.291}, "O2": {"Vzz_1e21_V_per_m2": -1.79, "asymmetry": 0.65, "isotope": "17O", "quadrupole_coupling_size_MHz": 1.11, "highest_NQR_line_MHz": 0.311}, "O3": {"Vzz_1e21_V_per_m2": -2.6, "asymmetry": 0.81, "isotope": "17O", "quadrupole_coupling_size_MHz": 1.61, "highest_NQR_line_MHz": 0.439}}}, "structure": {"cell": {"a": 7.922, "b": 12.763, "c": 7.209, "beta": 114.61}, "sites": [["Cs", "4e", 0.019, 0.1509, 0.4369], ["Cs", "4e", 0.2258, 0.0625, 0.0144], ["Cs", "4e", 0.4266, 0.6959, 0.6317], ["Al", "4e", 0.3592, 0.5446, 0.0138], ["O", "4e", 0.1731, 0.5994, 0.8032], ["O", "4e", 0.3346, 0.5614, 0.2421], ["O", "4e", 0.4142, 0.0892, 0.4678]], "relaxed_in": "r²SCAN", "starting_structure": "a calculated one from the Materials Project"}, "ground_state": {"method": "r²SCAN", "program": "our DFT code", "energy_above_hull_meV_per_atom": 0, "magnetic_order": "none"}, "notes_on_the_results": {"notes": ["By Löwdin's projections, Al's p orbital along the axis of Vzz holds 0.44 electrons, and the two across it 0.44 each on average. These counts move charge from anions to cations, so they compare only between sites with like neighbours, and to about 0.03 electron. In our tests an imbalance of under 0.2 electron followed the gradient poorly.", "Where the asymmetry is near 1, Vzz's sign and axis say little.", "The remaining notes are on the crystal's structure and ground state.", "An estimate puts this formula's other structure higher. It rests on a stored DFT result in ABINIT's r²SCAN, shifted by a fit to the scale of our DFT code's r²SCAN. Only the shift depends on a structure that a learned potential relaxed."]}, "run_times": {"this_property": ["Our DFT code, r²SCAN single point with electric field gradients (28 atoms, 60 k-points): 16 s on 16 vCPUs (AMD EPYC).", "Our DFT code, r²SCAN single point (28 atoms, 60 k-points): 20 s on 16 vCPUs (AMD EPYC).", "Together these used 9.6 vCPU-minutes."]}}